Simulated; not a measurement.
{"formula": "C6H6CuN5", "space_group": "Pmmn", "property": "phonon spectrum", "method": {"name": "harmonic phonons by finite displacements in r²SCAN+rVV10", "program": "The DFT code for the forces and phonopy 4.13 for the interpolation, with our own scripts for the force constants and sums", "known_error": "In our tests of r²SCAN on insulators without moments, the highest optical frequency at Γ, without any longitudinal shift, was typically 1.3% from the measured one (91 crystals) and the entropy at 298 K 1.2% (62), with nine in ten within about 6 and 4%, but one soft polar mode was 30% too low."}, "notes": ["The force constants are from frozen waves at 8 distinct wavevectors, on a superlattice that is at least 10 Å across.", "The LO–TO splitting is from Born charges and ε∞ found by perturbation theory with r²SCAN.", "The sums over the modes are given whether or not the crystal survives to each temperature, and leave out anharmonicity and thermal expansion.", "An instability between the calculated wavevectors could be missed, as could a weak one to a uniform strain.", "The Debye temperature is that of a Debye spectrum with the same mean frequency, and can lie far from the usual one, which rests on the sound waves.", "Wavevectors q are in the reciprocal axes of the conventional cell.", "The remaining notes are on the crystal's structure and ground state.", "The gap in r²SCAN+rVV10 is typically 20 to 30% too narrow, by our tests."], "caution": "Some of these results are doubtful; see the notes after them.", "structure": {"origin_choice": 2, "cell": {"a": 7.444, "b": 10.168, "c": 5.455}, "sites": [["Cu", "2a", 0.25, 0.25, 0.1265], ["C", "4e", 0.25, 0.0363, 0.526], ["C", "4e", 0.25, 0.5452, 0.7416], ["C", "4f", 0.5994, 0.25, 0.8174], ["N", "2b", 0.25, 0.75, 0.3016], ["N", "4e", 0.25, 0.1029, 0.3545], ["N", "4f", 0.041, 0.25, 0.913], ["H", "4e", 0.25, 0.0177, 0.9043], ["H", "8g", 0.1303, 0.6073, 0.7431]], "relaxed_in": "r²SCAN+rVV10", "starting_structure": "a measured one from the Crystallography Open Database"}, "values": {"has_imaginary_modes": null, "highest_frequency_cm-1": 3107, "optical_frequencies_at_gamma_cm-1": [24, 38, 39, 40, 60, 67, 76, 79, 80, 90, 97, 98, 105, 106, 107, 113, 117, 118, 131, 133, 134, 138, 144, 153, 156, 156, 161, 165, 169, 185, 188, 192, 193, 238, 245, 249, 251, 283, 283, 284, 287, 385, 386, 395, 397, 400, 402, 407, 408, 493, 493, 504, 507, 513, 514, 669, 669, 959, 960, 960, 962, 981, 983, 1030, 1031, 1034, 1035, 1044, 1046, 1049, 1051, 1374, 1374, 1381, 1382, 1384, 1387, 1430, 1431, 1433, 1437, 1440, 1444, 1446, 1449, 2254, 2256, 2295, 2295, 2301, 2303, 2310, 2313, 3012, 3012, 3013, 3014, 3092, 3092, 3092, 3094, 3106, 3106, 3106, 3107], "frequencies_at_zone_boundary_cm-1": {"q = (0, 1/2, 1/2)": [12, 12, 51, 51, 52, 52, 68, 68, 68, 68, 80, 80, 83, 83, 96, 96, 101, 101, 107, 107, 128, 128, 137, 137, 145, 145, 152, 152, 156, 156, 169, 169, 183, 183, 195, 195, 240, 240, 251, 251, 283, 283, 284, 284, 389, 389, 397, 397, 401, 401, 409, 409, 493, 493, 504, 504, 513, 513, 670, 670, 958, 958, 961, 961, 984, 984, 1031, 1031, 1034, 1034, 1045, 1045, 1051, 1051, 1373, 1373, 1383, 1383, 1388, 1388, 1433, 1433, 1433, 1433, 1444, 1444, 1447, 1447, 2254, 2254, 2297, 2297, 2304, 2304, 2313, 2313, 3014, 3014, 3014, 3014, 3092, 3092, 3093, 3093, 3106, 3106, 3107, 3107], "q = (0, 0, 1/2)": [13, 20, 40, 42, 46, 58, 60, 69, 71, 72, 76, 78, 79, 80, 99, 101, 104, 107, 112, 116, 124, 128, 130, 133, 140, 143, 150, 154, 158, 159, 168, 170, 175, 190, 194, 197, 236, 246, 247, 253, 281, 284, 285, 288, 388, 388, 395, 397, 399, 402, 409, 411, 493, 493, 504, 504, 513, 513, 669, 670, 957, 958, 960, 963, 984, 985, 1030, 1031, 1033, 1036, 1045, 1046, 1049, 1052, 1373, 1374, 1381, 1382, 1386, 1393, 1432, 1432, 1433, 1434, 1441, 1446, 1446, 1447, 2253, 2256, 2296, 2298, 2302, 2305, 2311, 2315, 3013, 3013, 3014, 3015, 3092, 3092, 3093, 3094, 3106, 3106, 3106, 3107], "q = (0, 1/2, 0)": [16, 16, 35, 35, 41, 41, 56, 56, 70, 70, 81, 81, 90, 90, 98, 98, 101, 101, 109, 109, 126, 126, 136, 136, 147, 147, 155, 155, 161, 161, 167, 167, 188, 188, 191, 191, 243, 243, 250, 250, 283, 283, 285, 285, 386, 386, 396, 396, 400, 400, 407, 407, 493, 493, 507, 507, 514, 514, 669, 669, 960, 960, 961, 961, 982, 982, 1031, 1031, 1034, 1034, 1045, 1045, 1050, 1050, 1374, 1374, 1381, 1381, 1386, 1386, 1432, 1432, 1433, 1433, 1442, 1442, 1448, 1448, 2255, 2255, 2295, 2295, 2302, 2302, 2312, 2312, 3013, 3013, 3013, 3013, 3092, 3092, 3093, 3093, 3106, 3106, 3107, 3107], "q = (1/2, 0, 0)": [23, 23, 30, 30, 47, 47, 63, 63, 73, 73, 78, 78, 94, 94, 110, 110, 117, 117, 122, 122, 129, 129, 134, 134, 144, 144, 155, 155, 160, 160, 161, 161, 190, 190, 200, 200, 230, 230, 249, 249, 273, 273, 285, 285, 385, 385, 396, 396, 400, 400, 407, 407, 496, 496, 505, 505, 514, 514, 668, 668, 959, 959, 962, 962, 971, 971, 1031, 1031, 1034, 1034, 1046, 1046, 1051, 1051, 1382, 1382, 1384, 1384, 1391, 1391, 1431, 1431, 1437, 1437, 1440, 1440, 1447, 1447, 2283, 2283, 2294, 2294, 2302, 2302, 2310, 2310, 3012, 3012, 3013, 3013, 3092, 3092, 3093, 3093, 3106, 3106, 3107, 3107], "q = (1/2, 1/2, 0)": [36, 36, 45, 45, 52, 52, 55, 55, 73, 73, 82, 82, 88, 88, 105, 105, 108, 108, 126, 126, 133, 133, 138, 138, 139, 139, 160, 160, 160, 160, 161, 161, 192, 192, 197, 197, 230, 230, 251, 251, 272, 272, 284, 284, 386, 386, 397, 397, 398, 398, 407, 407, 496, 496, 506, 506, 514, 514, 668, 668, 959, 959, 962, 962, 971, 971, 1031, 1031, 1033, 1033, 1046, 1046, 1050, 1050, 1382, 1382, 1384, 1384, 1390, 1390, 1431, 1431, 1437, 1437, 1439, 1439, 1446, 1446, 2280, 2280, 2293, 2293, 2302, 2302, 2310, 2310, 3013, 3013, 3013, 3013, 3092, 3092, 3092, 3092, 3106, 3106, 3107, 3107], "q = (1/2, 0, 1/2)": [40, 40, 50, 50, 62, 62, 65, 65, 73, 73, 73, 73, 84, 84, 108, 108, 116, 116, 126, 126, 127, 127, 135, 135, 141, 141, 146, 146, 161, 161, 163, 163, 188, 188, 198, 198, 230, 230, 250, 250, 272, 272, 285, 285, 388, 388, 396, 396, 400, 400, 409, 409, 496, 496, 504, 504, 514, 514, 669, 669, 958, 958, 963, 963, 972, 972, 1030, 1030, 1034, 1034, 1046, 1046, 1051, 1051, 1380, 1380, 1381, 1381, 1393, 1393, 1430, 1430, 1439, 1439, 1439, 1439, 1448, 1448, 2266, 2266, 2296, 2296, 2303, 2303, 2311, 2311, 3013, 3013, 3014, 3014, 3092, 3092, 3093, 3093, 3106, 3106, 3107, 3107], "q = (1/2, 1/2, 1/2)": [48, 48, 50, 50, 59, 59, 67, 67, 72, 72, 74, 74, 95, 95, 96, 96, 108, 108, 126, 126, 133, 133, 136, 136, 142, 142, 151, 151, 160, 160, 164, 164, 188, 188, 197, 197, 230, 230, 251, 251, 272, 272, 284, 284, 389, 389, 397, 397, 398, 398, 409, 409, 496, 496, 504, 504, 514, 514, 669, 669, 958, 958, 963, 963, 972, 972, 1031, 1031, 1033, 1033, 1046, 1046, 1051, 1051, 1378, 1378, 1386, 1386, 1390, 1390, 1431, 1431, 1436, 1436, 1441, 1441, 1447, 1447, 2266, 2266, 2295, 2295, 2304, 2304, 2310, 2310, 3014, 3014, 3014, 3014, 3092, 3092, 3092, 3092, 3106, 3106, 3107, 3107]}, "dispersion_cm-1": {"(ζ, 0, 0)": {"ζ = 0": [0, 0, 0, 24, 38, 39, 40, 67, 71, 76, 79, 80, 90, 97, 98, 105, 106, "…", 3092, 3094, 3106, 3107, 3107, 3107], "ζ = 1/4*": [10, 11, 33, 38, 43, 44, 52, 64, 69, 77, 79, 80, 92, 97, 106, "…", 3092, 3093, 3106, 3106, 3107, 3107], "ζ = 1/2": [23, 23, 30, 30, 47, 47, 63, 63, 73, 73, 78, 78, 94, 94, 110, 110, 117, 117, 122, 122, 129, 129, 134, 134, 144, 144, 155, 155, 160, 160, "…", 3013, 3013, 3092, 3092, 3093, 3093, 3106, 3106, 3107, 3107]}, "(0, ζ, 0)": {"ζ = 0": [0, 0, 0, 24, 38, 39, 40, 60, 67, 76, 79, 80, 90, 97, 98, 105, 107, "…", 3094, 3106, 3106, 3107, 3107], "ζ = 1/4*": [8, 18, 22, 26, 39, 41, 48, 61, 62, 76, 78, 80, 95, 97, 98, "…", 3093, 3106, 3106, 3107, 3107], "ζ = 1/2": [16, 16, 35, 35, 41, 41, 56, 56, 69, 69, 81, 81, 89, 89, 98, 98, 101, 101, 109, 109, 126, 126, 136, 136, 147, 147, 155, 155, 161, 161, "…", 3013, 3013, 3092, 3092, 3093, 3093, 3106, 3106, 3107, 3107]}, "(0, 0, ζ)": {"ζ = 0": [0, 0, 0, 24, 38, 39, 40, 60, 67, 76, 79, 80, 90, 97, 98, 105, 106, "…", 3094, 3106, 3106, 3107, 3107], "ζ = 1/4": [3, 23, 31, 36, 46, 52, 58, 59, 67, 68, 71, 78, 82, 96, 98, "…", 3094, 3106, 3106, 3107, 3107], "ζ = 1/2": [13, 20, 40, 42, 46, 58, 60, 69, 71, 72, 76, 78, 79, 80, 99, "…", 3094, 3106, 3106, 3106, 3107]}}, "density_of_states": {"bin_width_cm-1": 200, "percent_of_modes": [33, 12, 8, 2, 6, 7, 6, 7, 0, 0, 0, 7, 0, 0, 0, 11]}, "mean_frequency_cm-1": 952, "mean_frequency_by_element_cm-1": {"Cu": 131, "C": 768, "N": 568, "H": 1593}, "debye_temperature_of_the_mean_frequency_K": 1826, "widest_gap_cm-1": 804, "branch_groups": [{"branches": 36, "range_cm-1": [0, 200], "kinetic_energy_percent": {"N": 39, "C": 30, "H": 17, "Cu": 13}}, {"branches": 4, "range_cm-1": [229, 253], "kinetic_energy_percent": {"N": 43, "C": 37, "Cu": 16}}, {"branches": 4, "range_cm-1": [267, 291], "kinetic_energy_percent": {"N": 43, "C": 36, "Cu": 16}}, {"branches": 8, "range_cm-1": [385, 411], "kinetic_energy_percent": {"C": 52, "N": 30, "H": 18}}, {"branches": 2, "range_cm-1": [493, 496], "kinetic_energy_percent": {"C": 79, "N": 21}}, {"branches": 4, "range_cm-1": [504, 514], "kinetic_energy_percent": {"C": 72, "N": 28}}, {"branches": 2, "range_cm-1": [668, 670], "kinetic_energy_percent": {"C": 70, "N": 29}}, {"branches": 4, "range_cm-1": [957, 963], "kinetic_energy_percent": {"C": 54, "N": 32, "H": 14}}, {"branches": 2, "range_cm-1": [971, 986], "kinetic_energy_percent": {"N": 79, "C": 19}}, {"branches": 4, "range_cm-1": [1030, 1036], "kinetic_energy_percent": {"H": 66, "C": 33}}, {"branches": 4, "range_cm-1": [1044, 1052], "kinetic_energy_percent": {"H": 67, "C": 33}}, {"branches": 6, "range_cm-1": [1373, 1393], "kinetic_energy_percent": {"H": 54, "N": 33, "C": 14}}, {"branches": 8, "range_cm-1": [1430, 1449], "kinetic_energy_percent": {"H": 97}}, {"branches": 8, "range_cm-1": [2253, 2315], "kinetic_energy_percent": {"C": 63, "N": 37}}, {"branches": 4, "range_cm-1": [3012, 3015], "kinetic_energy_percent": {"H": 97}}, {"branches": 4, "range_cm-1": [3092, 3094], "kinetic_energy_percent": {"H": 91}}, {"branches": 4, "range_cm-1": [3106, 3107], "kinetic_energy_percent": {"H": 91}}], "zero_point_energy_meV_per_atom": 177.0, "vibrational_free_energy_meV_per_atom": {"50 K": 177, "100 K": 174, "200 K": 164, "298 K": 148, "600 K": 75, "1000 K": -63}, "vibrational_entropy_J_per_K_mol_atoms": {"50 K": 2.6, "100 K": 6.6, "200 K": 13.0, "298 K": 17.7, "600 K": 28.2, "1000 K": 37.7}, "isochoric_heat_capacity_J_per_K_mol_atoms": {"50 K": 4.1, "100 K": 7.5, "200 K": 10.9, "298 K": 12.9, "600 K": 17.1, "1000 K": 20.2}, "isochoric_specific_heat_at_298_K_J_per_g_K": 1.1, "mean_on_site_force_constant_N_per_m": {"Cu": 95, "C": 879, "N": 646, "H": 221}, "rms_displacement_along_one_axis_at_298_K_Å": null, "rms_displacement_along_one_axis_at_0_K_Å": null, "rms_displacement_by_axis_at_298_K_Å": null}, "ground_state": {"method": "r²SCAN+rVV10", "program": "dft", "energy_above_hull_meV_per_atom": 281, "magnetic_order": "none"}, "notes_on_the_results": {"notes": ["No mode is imaginary at the wavevectors that were calculated. Between them the interpolation dips to 17i cm⁻¹ in a few modes, which is probably its own error. Calculated directly at q = (0, 0, 1/4), where it gave 17i, the lowest mode is 3 cm⁻¹.", "The mode of 12 cm⁻¹ at q = (0, 1/2, 1/2) is within the calculation's noise of zero, and so might be imaginary.", "The optical frequencies at Γ are without the shift of the longitudinal modes, which takes none above the highest.", "The zone's boundary is listed only where a wave doubles the cell. The softest mode there has 38% of its kinetic energy on Cu, 37% on N and 23% on C, and moves the atoms mostly along a.", "The displacements are unsettled and may be far off, and the sums at 50 to 200 K are less sure than the rest, since they rest on the longest waves, which the interpolation makes too soft.", "The dispersion's lines are in the reciprocal axes of the conventional cell, and run from Γ up to the wave that doubles the primitive cell. A point with * is interpolated, which is least sure for the lowest branches, and can make a real mode imaginary. At ζ = 0 the longitudinal modes have their shift for that direction. Here the interpolation may well make the lowest modes too soft. Only the lowest and the highest modes are listed, and … stands for the rest.", "The remaining notes are on the crystal's structure and ground state.", "Its volume ends 6% smaller than in the measured structure from which it began. The calculation leaves out thermal and zero-point expansion."]}, "run_times": {"this_property": ["r²SCAN+rVV10 single point, 160 runs: from 9 s (36 atoms, 48 k-points) to 57 s (144 atoms, 12 k-points) on 16 vCPUs, summing to 73 min.", "r²SCAN DFPT permittivity and Born charges with their ground state (36 atoms, 24 k-points, further k-points of its own for the field's response): 18 s on 16 vCPUs (AMD EPYC).", "phonopy, phonon spectrum and thermal properties from given force constants (36 atoms): 25 s on 4 vCPUs (Intel Xeon).", "phonopy, phonon density of states from given force constants (36 atoms): 3 s on 4 vCPUs (Intel Xeon).", "phonopy, phonon dispersion from given force constants (36 atoms): 2 s on 4 vCPUs (Intel Xeon).", "Together these used 20 vCPU-hours."]}}